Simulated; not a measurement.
{"material": "amorphous SiO₂/largely crystalline HfO₂ with an oxide layer of 75% La and 25% P", "family": "dipole layers between amorphous silica and largely crystalline hafnia", "design": {"dopant": "La", "codopant": "P", "share": 25}, "added_cations_1e14_per_cm2": {"La": 5.44, "P": 1.81}, "method": "Learned potentials made this structure. NEP89 quenched the two films, and PET-MAD relaxed them, and then, with every mass set to 25 u, melted the middle of the stack at 5000 K, held it at 3200 K for 4.5 ps, cooled it to 1400 K in 9 ps and then to 100 K, and relaxed it. r²SCAN at 500 eV (PAW, Γ point, dipole correction) then relaxed it for up to 12 steps, towards 0.12 eV/Å. Atoms tagged 0 stayed where the potentials put them, and those tagged 2 moved as one body. The undoped stacks' and crystalline oxides' values were calculated beforehand in the DFT code, with the same PAW files. A threshold shift is the vacuum step of a blank, which is the same stack with a layer of HfO₂, less this stack's. In trials with P alone, no chain of bonds joined the silica to the hafnia in 3 of 16 cells. The shift of such a cell is that of two separate faces with the oxide between them, and not of a bonded gate stack.", "check_against_measurements": "This method missed its check: for six elements, differences between mean shifts were 0.32 V off, where 0.25 was allowed and predicting no change gives 0.44. That supports a large change's direction, and not its size. The other quantities are unchecked. No measured shift was compared for P.", "limits": "There is no silicon channel, gate metal or fixed charge, and the layer was put at the interface by hand. The potentials have no explicit long-range electrostatics. PET-MAD's energies favour large dipoles more than r²SCAN's do, so it probably exaggerates differences between layers. The slab's free faces can set its gap. The melt's height is fixed by an assumed volume for each oxide, which the added thickness mostly repeats.", "note": "This is one small glass. Its step scatters from glass to glass by 0.6 to 1.2 V, depending on the layer, so only the mean of many is a prediction. A state's shares are as the DFT code divides it among the atoms, and another division would give other shares.", "zero_of_the_shifts": "The blank only adds HfO₂ to HfO₂, which should shift nothing, yet its vacuum step lies 0.26 ± 0.05 V from that of the stack with no layer, for an unknown cause. So the zero of these shifts is unsure by about that much, and those from the blank were mostly more negative than the measured ones.", "threshold_shift_of_all_cells_V": {"mean": -0.515, "standard_error": 0.074, "cells": 128, "mean_from_the_stack_with_no_layer": -0.25}, "r2SCAN": {"vacuum_step_hafnia_less_silica_eV": -1.977, "slab_gap_eV": 3.965, "highest_filled_state_shares": {"O": 0.94, "Si": 0.04, "Hf": 0.0, "P": 0.0, "La": 0.02}, "lowest_empty_state_shares": {"O": 0.4, "Si": 0.0, "Hf": 0.6, "P": 0.0, "La": 0.0}, "threshold_shift_V": 0.05, "largest_force_left_eV_per_angstrom": 0.342, "dopants": {"La": {"effective_coordination_number": 5.43, "oxygen_bond_angstrom": 2.436, "share_of_its_oxygens_on_Si": 0.42, "share_of_its_oxygens_on_Hf": 0.38}, "P": {"effective_coordination_number": 3.96, "oxygen_bond_angstrom": 1.537, "share_of_its_oxygens_on_Si": 0.0, "share_of_its_oxygens_on_Hf": 0.38}}, "Si_O_Si_bridges": 45, "oxygens_on_one_Si": 7, "O_O_bonds": 0}, "structure_from_the_learned_potentials": {"cell_angstrom": [10.5, 10.5, 30.0], "elements": "O O O O Si O O Si Si Si O O Si O O O O Si Si O O O O O Si Si O Si O O O O O Si Si Si O Si Si Si Si O O O O O O Si O O O O O O O O O O Si Si Si O O Si O O Si O O O Si O O O O O Hf O O Hf O O O O Hf O O O O O O O Hf O Hf O Hf O O Hf O O Hf Hf Hf Hf O Hf Hf O O Hf O O Hf O O O O O O Hf Hf O Hf O O O O O Hf Hf Hf O O Hf O Hf O O Hf O O O O O O P O O P O La O O La O O La O O O La La O La", "tags": "1011010000011000100100010110010101111111100011011001010111101110100100012111122221221221111122111222111211122112121221212111211212122222122112221111111111111111111111", "positions_angstrom": [[2.456, 6.273, 10.486], [8.428, 9.501, 7.523], [1.267, 2.502, 9.719], [1.468, 4.729, 12.399], [6.46, 1.243, 6.047], [8.304, 8.134, 12.363], [7.334, 5.438, 5.764], [0.918, 10.482, 6.561], [5.293, 10.36, 8.292], [8.407, 6.592, 6.222], [3.147, 2.494, 6.13], [2.88, 6.882, 13.058], [7.012, 7.948, 11.39], [2.041, 4.934, 6.1], [6.105, 4.55, 8.013], [6.341, 0.931, 7.639], [4.968, 10.299, 9.888], [0.314, 2.493, 8.374], [7.405, 8.448, 8.219], [1.505, 10.494, 10.231], [0.814, 1.424, 7.283], [8.409, 8.034, 5.392], [5.873, 8.886, 7.83], [5.071, 5.165, 10.236], [0.693, 5.272, 6.968], [4.987, 10.279, 11.525], [5.492, 1.277, 11.941], [3.574, 0.929, 6.175], [9.287, 2.164, 8.767], [5.204, 2.623, 9.644], [3.861, 0.274, 7.651], [3.65, 10.138, 12.447], [2.281, 0.068, 5.663], [0.523, 9.539, 9.348], [2.726, 5.7, 11.974], [10.443, 5.226, 12.077], [10.361, 6.62, 13.009], [1.032, 6.538, 9.748], [9.022, 1.164, 10.029], [9.045, 7.441, 13.619], [2.804, 0.665, 13.431], [7.872, 6.982, 7.714], [10.147, 10.115, 5.612], [5.003, 0.852, 5.377], [5.937, 9.048, 11.922], [0.586, 8.068, 9.959], [0.218, 3.897, 7.632], [6.214, 2.251, 10.857], [1.921, 1.55, 12.332], [9.927, 5.966, 6.197], [1.153, 6.205, 8.195], [6.468, 6.473, 11.689], [7.592, 0.254, 5.386], [1.998, 10.236, 14.535], [3.555, 4.084, 8.14], [7.487, 1.337, 10.417], [5.586, 5.953, 18.78], [6.623, 3.625, 11.592], [1.109, 1.412, 10.95], [6.264, 4.364, 6.382], [5.671, 5.027, 11.855], [9.544, 10.179, 9.614], [10.411, 5.646, 10.503], [4.898, 4.13, 9.054], [10.007, 1.502, 11.293], [6.743, 2.852, 5.932], [3.355, 4.049, 6.515], [9.267, 4.24, 12.38], [0.94, 9.397, 7.765], [4.732, 4.597, 5.826], [8.635, 9.6, 5.914], [7.418, 8.32, 9.854], [4.511, 9.583, 22.808], [5.971, 0.753, 20.536], [0.033, 5.815, 19.75], [8.262, 4.313, 20.793], [6.884, 2.792, 17.098], [7.28, 0.837, 24.568], [1.982, 9.581, 22.602], [0.74, 2.583, 24.19], [7.28, 7.839, 24.579], [8.22, 2.412, 18.823], [7.279, 4.332, 24.574], [4.836, 4.337, 24.616], [9.536, 7.715, 19.22], [4.836, 7.831, 24.619], [4.515, 2.585, 22.803], [8.385, 7.803, 20.94], [7.824, 1.614, 15.837], [9.258, 7.837, 17.243], [0.126, 2.921, 19.695], [8.113, 4.359, 17.097], [5.985, 2.584, 24.196], [9.758, 9.583, 22.811], [4.31, 4.312, 19.282], [8.68, 9.706, 19.07], [1.954, 2.419, 20.452], [4.838, 0.836, 24.619], [7.231, 6.092, 22.619], [5.983, 9.583, 24.2], [5.565, 3.85, 16.106], [0.824, 8.163, 20.061], [6.873, 2.516, 20.506], [0.734, 6.084, 24.192], [9.717, 1.017, 19.267], [2.222, 9.646, 20.471], [8.462, 0.907, 20.986], [3.397, 7.834, 23.087], [5.979, 6.084, 24.2], [5.633, 4.333, 20.834], [1.744, 5.602, 15.584], [8.644, 7.835, 23.101], [0.344, 4.567, 17.447], [7.229, 9.585, 22.615], [6.883, 6.026, 20.527], [4.514, 6.086, 22.8], [10.092, 4.337, 24.621], [0.157, 0.634, 17.487], [2.033, 7.837, 24.566], [5.937, 4.845, 13.554], [9.76, 6.087, 22.807], [1.804, 6.271, 20.482], [7.064, 9.648, 20.46], [3.202, 0.88, 21.006], [3.4, 4.335, 23.084], [8.164, 6.157, 18.938], [2.99, 2.753, 18.785], [1.986, 2.586, 22.602], [5.852, 7.867, 20.572], [2.033, 4.331, 24.559], [4.418, 7.751, 19.093], [3.402, 0.834, 23.085], [8.648, 4.336, 23.099], [10.093, 0.835, 24.619], [9.762, 2.587, 22.807], [0.738, 9.581, 24.192], [0.83, 0.586, 20.315], [8.65, 0.835, 23.096], [2.033, 0.832, 24.556], [2.85, 4.348, 20.878], [9.369, 4.345, 18.86], [1.984, 6.09, 22.606], [10.091, 7.832, 24.623], [7.235, 2.59, 22.613], [6.012, 9.231, 18.508], [3.081, 6.1, 18.952], [9.824, 8.6, 14.466], [0.881, 4.372, 16.02], [10.256, 4.084, 15.056], [3.574, 1.725, 14.388], [5.558, 9.352, 16.997], [4.845, 0.151, 16.708], [8.012, 3.882, 14.106], [5.704, 2.894, 18.781], [4.705, 8.039, 16.905], [3.904, 4.05, 14.575], [6.807, 9.099, 16.139], [3.177, 9.357, 18.783], [7.251, 6.562, 16.716], [3.981, 4.703, 12.223], [1.929, 3.205, 16.041], [3.217, 7.804, 20.948], [1.598, 7.787, 14.546], [9.01, 10.044, 16.17], [8.187, 6.44, 14.553], [2.563, 1.084, 16.738]]}, "structure_after_r2SCAN": {"cell_angstrom": [10.5, 10.5, 30.0], "elements": "O O O O Si O O Si Si Si O O Si O O O O Si Si O O O O O Si Si O Si O O O O O Si Si Si O Si Si Si Si O O O O O O Si O O O O O O O O O O Si Si Si O O Si O O Si O O O Si O O O O O Hf O O Hf O O O O Hf O O O O O O O Hf O Hf O Hf O O Hf O O Hf Hf Hf Hf O Hf Hf O O Hf O O Hf O O O O O O Hf Hf O Hf O O O O O Hf Hf Hf O O Hf O Hf O O Hf O O O O O O P O O P O La O O La O O La O O O La La O La", "tags": "1011010000011000100100010110010101111111100011011001010111101110100100012111122221221221111122111222111211122112121221212111211212122222122112221111111111111111111111", "positions_angstrom": [[2.446, 6.356, 10.466], [8.428, 9.501, 7.523], [1.273, 2.519, 9.704], [1.465, 4.668, 12.289], [6.46, 1.243, 6.047], [8.365, 8.145, 12.227], [7.334, 5.438, 5.764], [0.918, 10.482, 6.561], [5.293, 10.36, 8.292], [8.407, 6.592, 6.222], [3.147, 2.494, 6.13], [2.915, 6.742, 13.076], [6.997, 7.953, 11.373], [2.041, 4.934, 6.1], [6.105, 4.55, 8.013], [6.341, 0.931, 7.639], [4.992, 10.313, 9.892], [0.314, 2.493, 8.374], [7.405, 8.448, 8.219], [1.496, 10.494, 10.215], [0.814, 1.424, 7.283], [8.409, 8.034, 5.392], [5.873, 8.886, 7.83], [5.098, 5.203, 10.206], [0.693, 5.272, 6.968], [5.016, 10.297, 11.524], [5.521, 1.287, 11.954], [3.574, 0.929, 6.175], [9.287, 2.164, 8.767], [5.2, 2.639, 9.667], [3.861, 0.274, 7.651], [3.671, 10.17, 12.439], [2.281, 0.068, 5.663], [0.5, 9.549, 9.338], [2.704, 5.67, 11.892], [10.431, 5.168, 11.988], [10.391, 6.561, 12.916], [1.009, 6.568, 9.728], [9.021, 1.176, 10.03], [9.11, 7.439, 13.467], [2.816, 0.734, 13.364], [7.872, 6.982, 7.714], [10.147, 10.115, 5.612], [5.003, 0.852, 5.377], [5.964, 9.072, 11.946], [0.537, 8.082, 9.958], [0.218, 3.897, 7.632], [6.213, 2.279, 10.874], [1.953, 1.601, 12.265], [9.927, 5.966, 6.197], [1.153, 6.205, 8.195], [6.424, 6.497, 11.741], [7.592, 0.254, 5.386], [1.964, 10.307, 14.426], [3.555, 4.084, 8.14], [7.498, 1.389, 10.442], [5.27, 6.152, 18.353], [6.573, 3.657, 11.64], [1.114, 1.421, 10.912], [6.264, 4.364, 6.382], [5.611, 5.054, 11.852], [9.521, 10.186, 9.609], [10.414, 5.631, 10.432], [4.898, 4.13, 9.054], [10.022, 1.484, 11.29], [6.743, 2.852, 5.932], [3.355, 4.049, 6.515], [9.247, 4.167, 12.182], [0.94, 9.397, 7.765], [4.732, 4.597, 5.826], [8.635, 9.6, 5.914], [7.382, 8.316, 9.84], [4.148, 9.699, 22.396], [5.632, 0.793, 20.23], [-0.315, 5.928, 19.396], [7.926, 4.423, 20.418], [6.455, 2.874, 16.804], [6.917, 0.953, 24.155], [1.619, 9.697, 22.189], [0.377, 2.699, 23.778], [6.917, 7.955, 24.167], [7.841, 2.528, 18.402], [6.917, 4.448, 24.162], [4.474, 4.453, 24.204], [9.2, 7.825, 18.835], [4.473, 7.947, 24.206], [4.152, 2.701, 22.39], [8.048, 7.931, 20.547], [7.372, 1.81, 15.449], [8.885, 7.974, 16.881], [-0.253, 3.024, 19.344], [7.672, 4.434, 16.681], [5.622, 2.7, 23.784], [9.395, 9.699, 22.398], [4.055, 4.36, 18.612], [8.335, 9.825, 18.683], [1.61, 2.566, 20.048], [4.475, 0.952, 24.206], [6.868, 6.208, 22.206], [5.62, 9.699, 23.787], [4.784, 4.086, 16.484], [0.52, 8.275, 19.574], [6.516, 2.568, 20.129], [0.372, 6.2, 23.78], [9.366, 1.13, 18.864], [1.876, 9.759, 20.057], [8.121, 1.038, 20.584], [3.034, 7.95, 22.675], [5.616, 6.2, 23.787], [5.311, 4.439, 20.28], [1.565, 5.647, 15.434], [8.281, 7.951, 22.689], [0.009, 4.635, 17.151], [6.867, 9.701, 22.202], [6.514, 6.127, 20.102], [4.151, 6.202, 22.387], [9.729, 4.453, 24.209], [-0.241, 0.73, 17.085], [1.67, 7.953, 24.153], [5.784, 4.893, 13.618], [9.397, 6.203, 22.394], [1.504, 6.344, 20.029], [6.72, 9.71, 20.059], [2.84, 1.004, 20.606], [3.037, 4.451, 22.672], [7.829, 6.258, 18.541], [2.626, 2.836, 18.379], [1.624, 2.702, 22.189], [5.491, 7.972, 20.201], [1.67, 4.447, 24.146], [4.073, 7.857, 18.684], [3.039, 0.95, 22.673], [8.285, 4.452, 22.687], [9.73, 0.951, 24.207], [9.4, 2.703, 22.395], [0.375, 9.697, 23.779], [0.509, 0.695, 19.842], [8.287, 0.951, 22.684], [1.67, 0.948, 24.143], [2.501, 4.472, 20.431], [9.006, 4.457, 18.511], [1.621, 6.206, 22.194], [9.728, 7.948, 24.211], [6.872, 2.706, 22.2], [5.723, 9.229, 18.089], [2.745, 6.233, 18.475], [9.878, 8.621, 14.296], [0.662, 4.426, 15.782], [10.107, 4.162, 14.75], [3.51, 1.836, 14.325], [5.263, 9.463, 16.594], [4.666, 0.332, 16.421], [7.944, 3.894, 13.917], [5.319, 2.735, 18.494], [4.296, 8.238, 16.443], [3.591, 4.194, 14.458], [6.486, 9.193, 15.711], [2.849, 9.533, 18.362], [6.913, 6.679, 16.302], [3.944, 4.642, 12.103], [1.657, 3.241, 15.807], [2.878, 7.912, 20.52], [1.671, 7.896, 14.46], [8.725, 10.125, 15.755], [8.156, 6.498, 14.356], [2.344, 1.123, 16.567]]}, "run_times": ["melt and quench of 2 cells with the learned potential PET-MAD, 64 runs (166 atoms): 2,518 to 6,995 s each on 4 vCPUs (AMD EPYC, Intel Xeon).", "r²SCAN relaxation, 128 runs (166 atoms): 120 to 967 s each on 16 vCPUs (AMD EPYC, Intel Xeon).", "HSE06 single point, 4 runs (166 atoms): 465 to 1,938 s each on 16 vCPUs (AMD EPYC, Intel Xeon)."]}